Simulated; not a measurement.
{"formula": "Ga3AlP4", "space_group": "I-42m", "property": "point defect", "of": {"defect": "interstitial Ga"}, "method": {"name": "HSE06 supercell at one k-point, with the atoms held where r²SCAN left them after a search in PBEsol, and corrected for its size", "program": "VASP 6.6.1, with our DFT code for the band gap and the permittivities, and pydefect 0.10.1 for the correction", "known_error": "This sort of defect wasn't checked systematically, but donors' levels deeper than 0.1 eV were 0.3 eV from measured ones on average, and anion vacancies' 0.5 eV."}, "notes": ["VASP then ran HSE06 on six of the defect's structures and on the perfect cell, with the atoms held. Those are the states that were stable in r²SCAN or might become so, and the hybrid hasn't tested any other charge. The valence-band top is the perfect cell's highest level, moved by r²SCAN's step from its k-point to the true top, and the gap of 2.3 eV is HSE06's by our DFT code.", "Only its likeliest places were calculated, so a lower one may have been missed. Only the nearest neighbours are listed, so longer bonds may be left out.", "A shallow level's depth isn't the hybrid's own, since the model takes its mass and permittivity from the study in r²SCAN.", "Each charge's spin was chosen at a k-point that splits degenerate levels, and in PBEsol unless another came close there, so a higher one may be the true one.", "The remaining notes are on the crystal's structure and ground state.", "The gap in r²SCAN is typically 20 to 30% too narrow, by our tests."], "structure": {"cell": {"a": 5.459, "c": 10.918}, "sites": [["Ga", "2a", 0, 0, 0], ["Ga", "4d", 0, 0.5, 0.25], ["Al", "2b", 0, 0, 0.5], ["P", "8i", 0.2503, 0.2503, 0.375]], "relaxed_in": "r²SCAN", "starting_structure": "a calculated one from the Alexandria database"}, "values": {"host_band_gap_eV": 2.29, "stable_charges": [3, 1, 0], "transition_levels": [{"charges": "+3/+1", "above_valence_band_eV": 0.73, "below_conduction_band_eV": 1.55}, {"charges": "+1/0", "above_valence_band_eV": 2.24, "below_conduction_band_eV": 0.04, "kind": "shallow donor"}]}, "ground_state": {"method": "r²SCAN", "program": "our DFT code", "energy_above_hull_meV_per_atom": 3, "magnetic_order": "none"}, "notes_on_the_results": {"notes": ["Charges from +3 to −1 were calculated, in a supercell of 48 atoms whose images lie 10.2 Å apart. There, at one mean-value k-point, away from Γ, VASP relaxed 22 defect structures with PBEsol, and then, with r²SCAN, the best at each charge that the defect held. A relaxation stops, often at its first step in the second functional, once it is predicted to gain under 4 meV more in the first or 8 meV in the second, and that gain is counted. One that runs out of steps may have up to 50 meV left. The size correction (after Kumagai and Oba) uses a static permittivity of 10.9.", "As the Fermi level rises through the gap, the defect's charge goes from +3 to +1, then 0. (+3/+1) lies 0.73 eV above the valence-band top and 1.55 eV below the conduction-band bottom. It takes more than one electron at once (negative U), and there the charge +2 lies 0.10 eV higher. (+1/0) is shallow: no deeper state of its electron was found, and a hydrogen-like model with a calculated band mass of 0.39 free-electron masses binds it by roughly 0.044 eV. No negative state was found to be stable in the gap (though the crossing (+1/−1) lies only 0.10 eV inside the conduction band).", "Counting from the valence-band top, the study from r²SCAN's energies, in the same gap, has (+3/+1) at 0.69 eV; (+1/0) shallow, about 0.044 eV from the conduction-band bottom by a hydrogen-like model.", "At a charge of +3, it has 4 P at 2.31 to 2.45 Å, and one Al atom has moved 2.7 Å away from it. At a charge of +1, it has 1 Al at 2.54 Å, 3 Ga at 2.57 Å and 6 P at 2.69 to 2.83 Å.", "Where this defect's charge is +3 or +2, an atom has left its site, or a carrier lies some way off, so the defect has no clear centre. The size correction's point charge is then put at whichever of several places, among the defect's parts, makes the correction largest. One point charge describes so extended a defect only roughly, so those energies and their levels are less sure.", "At charges of +3, +1 and −1, nine of the structures began with this Ga exchanged with a nearby Al. Low-lying results were relaxed at neighbouring charges too. The promising ones were relaxed with r²SCAN too, and were to count only where they lay over 0.05 eV below the best other structure. In VASP's runs with r²SCAN, those led to a lower structure than the rest of the search did, by 0.58 eV at +3. At +2 the hybrid was run both on the best of those structures and on the best other one, and took the lower by its own energies. At +2 that is the first of the two, which isn't r²SCAN's choice. At +3 and +2 this Ga has taken the place of one Al, and lies 0.15 Å from that site. So the defect is there really Ga on Al's site, with an interstitial Al 2.86 Å away. At +3 that Al has 4 P at 2.35 Å. No barrier between the forms was calculated, so a higher one may persist, with other levels. Not every stable charge has that form, and a level between two forms holds only in equilibrium, since the atoms have to change places. At +2 a structure with this Ga on Al's site and one with it as an ordinary interstitial are about equally low, so which of them the defect takes is uncertain. The distortions that might trap a carrier at +3 were sought only on the Ga and the atoms nearest it, which needn't include the displaced Al. Once this Ga has the site of one Al, and that atom lies about 4.2 Å away or more, the two are taken as separate defects, and aren't counted here. Those may together cost less."]}, "run_times": {"this_property": ["Our DFT code, r²SCAN single point (8 atoms, 75 k-points): 3 s on 4 vCPUs (AMD EPYC 9R45).", "Our DFT code, HSE06 single point with band energies (8 atoms, 75 k-points, bands at 3 k-points): 34 s on 16 vCPUs (AMD EPYC).", "Our DFT code, r²SCAN single point with band energies (8 atoms, 147 k-points, bands at 4 k-points): 13 s on 4 vCPUs (Intel Xeon Platinum 8259CL).", "Our DFT code, r²SCAN DFPT Γ-point phonons, permittivity and Born charges with their ground state (8 atoms, 5×5×5 k-mesh, further k-points of its own for the field's response): 97 s on 4 vCPUs (Intel Xeon Platinum 8259CL).", "pydefect, finite-size charge corrections, 32 runs: 2 to 5 s each on 4 vCPUs, summing to 79 s.", "Its runs, timed or not, include those on the perfect crystal, and the semilocal search for the defect's structures."]}}